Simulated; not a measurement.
{"formula": "Ba2Y(CO3)2F3", "space_group": "Pbcn", "property": "point defect", "of": {"defect": "Mg on Y's site"}, "method": {"name": "DD-RSH-CAM supercell at one k-point, with the atoms held where r²SCAN left them after a search in PBEsol, and corrected for its size", "program": "VASP 6.6.1, with our DFT code for the band gap and the permittivities, and pydefect 0.10.1 for the correction", "known_error": "Four deep acceptors' levels were 0.4 to 1.2 eV deeper than measured."}, "notes": ["Charges from +1 to −1 were calculated, in a supercell of 112 atoms whose images lie 11.7 Å apart. There, at one mean-value k-point, away from Γ, VASP relaxed nine defect structures with PBEsol, and then, with r²SCAN, the best at each charge that the defect held. A relaxation stops, often at its first step in the second functional, once it is predicted to gain under 4 meV more in the first or 8 meV in the second, and that gain is counted. One that runs out of steps may have up to 50 meV left. The size correction (after Kumagai and Oba) uses a static permittivity of 7.8 to 9.8 by axis.", "Only the nearest neighbours are listed, so longer bonds may be left out.", "In our tests on nine oxides of Zn, Cd or main-group metals, DD-RSH-CAM's gap was always wider than the measured one, by 0.7 eV on average. So this gap may be too wide, and levels may lie nearer one edge or both than is given.", "The remaining notes are on the crystal's structure and ground state.", "The gap in r²SCAN is typically 20 to 30% too narrow, by our tests."], "caution": "Some of these results are doubtful; see the notes after them.", "structure": {"cell": {"a": 9.467, "b": 6.96, "c": 11.805}, "sites": [["Ba", "8d", 0.1203, 0.2382, 0.0711], ["Y", "4c", 0, 0.7726, 0.25], ["C", "8d", 0.1943, 0.4795, 0.3204], ["O", "8d", 0.0894, 0.4797, 0.8862], ["O", "8d", 0.1876, 0.4562, 0.7176], ["O", "8d", 0.202, 0.1197, 0.8552], ["F", "4c", 0, 0.1003, 0.25], ["F", "8d", 0.0941, 0.1504, 0.578]], "relaxed_in": "r²SCAN", "starting_structure": "a measured one from the Crystallography Open Database"}, "values": {"host_band_gap_eV": 10.13, "stable_charges": [0, -1], "further_charges_may_be_stable": true, "transition_levels": [{"charges": "0/-1", "above_valence_band_eV": 2.84, "below_conduction_band_eV": 7.29}]}, "ground_state": {"method": "r²SCAN", "program": "our DFT code", "energy_above_hull_meV_per_atom": 0, "magnetic_order": "none"}, "notes_on_the_results": {"notes": ["VASP then ran DD-RSH-CAM on three of the defect's structures and on the perfect cell, with the atoms held. Those are the states that were stable in r²SCAN or might become so, and the hybrid hasn't tested any other charge. The valence-band top is the perfect cell's highest level, moved by r²SCAN's step from its k-point to the true top, and the gap of 10.1 eV is DD-RSH-CAM's by our DFT code. DD-RSH-CAM's share of exact exchange falls from 100% at short range to 37% at long range, which is the inverse of the crystal's electronic permittivity, and is half way between at 0.3 Å.", "As the Fermi level rises through the gap, the defect's charge goes from 0 to −1. (0/−1) lies 2.84 eV above the valence-band top and 7.29 eV below the conduction-band bottom. No positive state was found to be stable in the gap (but no starting structure put a second hole into the first one's distortion).", "Counting from the valence-band top, the study from r²SCAN's energies, in HSE06's gap of 7.4 eV, has (0/−1) at 2.12 eV. That puts (0/−1) 5.25 eV below HSE06's conduction-band bottom. That study's energy at a charge of 0 isn't plain r²SCAN's, whose self-interaction tends to spread a carrier. The trapped hole's energy is taken from its orbital, as calculated in the same structure without that carrier.", "At a charge of −1, it has 3 F at 2.09 Å and 4 O at 2.22 to 2.36 Å, where Y had 3 F at 2.28 Å and 6 O at 2.40 to 2.53 Å (of which 2 O are now 3.17 Å away), and lies 0.3 Å off the site. At a charge of 0, with one unpaired electron and 68% of the atoms' spin on one O, it has 3 F at 1.99 to 2.04 Å and 3 O at 2.11 to 2.42 Å, where Y had 3 F at 2.28 Å and 6 O at 2.40 to 2.53 Å (of which 3 O are now 2.91 to 3.29 Å away), and lies 0.5 Å off the site.", "At a charge of 0, DD-RSH-CAM leaves a force of 3.7 eV/Å, net of any in the perfect cell, on an atom, so that state might gain up to some tenths of an eV by relaxing. With self-interaction taken out, the study in r²SCAN traps a hole 2.12 eV from the valence-band top, at a charge of 0. Methods can differ by half an eV or more on such a carrier, even on one structure."]}, "run_times": {"this_property": ["Our DFT code, r²SCAN DFPT permittivity and Born charges with their ground state (56 atoms, 12 k-points, further k-points of its own for the field's response): 35 s on 16 vCPUs (AMD EPYC).", "Our DFT code, RPA@r²SCAN dielectric matrix at one q-point with its ground state (56 atoms, 2 k-points, 3,245 empty bands, 100 eV screening cutoff): 5.3 min on 16 vCPUs (AMD EPYC).", "Our DFT code, DD-RSH-CAM single point (56 atoms, 8 k-points): 3.3 min on 32 vCPUs (AMD EPYC).", "Our DFT code, DD-RSH-CAM's screened stand-in single point with band energies (56 atoms, 8 k-points, bands at 5 k-points): 6.5 min on 32 vCPUs (AMD EPYC).", "Our DFT code, r²SCAN single point (56 atoms, 12 k-points): 17 s on 4 vCPUs (AMD EPYC 9R45).", "Our DFT code, HSE06 single point with band energies (56 atoms, 8 k-points, bands at 5 k-points): 6.5 min on 32 vCPUs (AMD EPYC).", "Our DFT code, r²SCAN single point with band energies (56 atoms, 45 k-points, bands at 4 k-points): 25 s on 16 vCPUs (AMD EPYC).", "Our DFT code, r²SCAN DFPT Γ-point phonons, permittivity and Born charges with their ground state (56 atoms, 12 k-points, further k-points of its own for the field's response): 4.3 min on 16 vCPUs (AMD EPYC).", "pydefect, finite-size charge corrections, 19 runs: 2 to 4 s each on 4 vCPUs, summing to 55 s.", "Its runs, timed or not, include those on the perfect crystal, and the semilocal search for the defect's structures."]}}